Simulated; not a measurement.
{"formula": "TiCo4Ga3", "space_group": "I4/mmm", "property": "altermagnetism and spin splitting", "method": {"name": "r²SCAN", "program": "dft", "known_error": "Its classing of a given order agreed with a second analysis for all 137 antiferromagnets in our tests, so it is as sure as the calculated order and structure."}, "notes": ["The remaining notes are on the crystal's structure and ground state.", "r²SCAN puts the magnetic metals Cr, Fe and Co too low in energy beside many of their compounds, so one that has been made can seem unstable, most of all where that element is among its competing phases.", "r²SCAN can give a metal moments that are too large, or that the real one lacks, and can choose the wrong order."], "structure": {"cell": {"a": 4.118, "c": 11.312}, "sites": [["Ti", "2a", 0, 0, 0], ["Co", "8g", 0, 0.5, 0.1271], ["Ga", "2b", 0, 0, 0.5], ["Ga", "4e", 0, 0, 0.2494]], "relaxed_in": "r²SCAN", "starting_structure": "a calculated one from the Alexandria database"}, "values": {"is_altermagnet": false, "largest_spin_moment_within_a_sphere_μB": 0.96}, "ground_state": {"method": "r²SCAN", "program": "dft", "energy_above_hull_meV_per_atom": 5, "magnetic_order": "antiferromagnetic"}, "notes_on_the_results": {"notes": ["In the calculated order, spins are opposed in all of the Co–Co pairs at 2.78 Å and in all at 2.87 Å. The real crystal's pattern can be another.", "It isn't an altermagnet, since an inversion takes one spin's atoms to the other's, which makes the two spins' bands the same at every k-point. None of the orders that were searched is one."]}}